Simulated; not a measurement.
{"series": "A film of tetragonal (P4mm) KNbO₃ (001), 17 cation planes thick, at the polar bulk's lattice, between Fe(001) electrodes", "what_changes": "the film's endings", "about": "These values are gathered from the members' own records, and the series may have further members that aren't given here. A pair of members is compared in the methods that have both. The methods disagree on it if two put it in opposite orders, each by more than any stated margin, and it's otherwise too close to tell if one is within that margin. Signs are counted likewise. A percentage is null where the mean size is within the margin. Agreement between methods doesn't show that they're right.", "quantities": [{"quantity": "the electron barrier at the top electrode, with the polarisation pointing towards it, with HSE06's band edges, in eV", "methods_and_checks": ["Each is a shorted, periodic stack at 0 K, relaxed in r²SCAN+rVV10 in VASP from one domain, with interfaces that the learned potential PET-MAD proposed. The other methods are single points on that structure. The electrodes are strained onto the film, by amounts and in cells that can differ between members. An alloy is one ordered arrangement. A stack with an electrode of pure Fe, Co or Ni has collinear spin, and any other has no spin, even if it's magnetic. A barrier is the distance from the Fermi level to the film's band edge, extrapolated to its outermost cations along the straight line of the electrostatic potential at its middle's atoms, whose slope is the field. In a polar (001) fluorite that line is fitted with a tail from each face, which falls to 31% a plane, so its field is the one that the middle would have without the faces' distortions. The values with HSE06's edges are r²SCAN+rVV10's, moved by HSE06's shift of the edge in the film's bulk, so for one bulk their changes are r²SCAN+rVV10's own. These ideal interfaces miss our marks against measured ones, which are rough, oxidised and full of defects. Our 52 barriers with HSE06's edges are a mean of 0.6 eV (28%) off, counting three that we couldn't calculate as wholly wrong, and their changes between electrodes 0.47 eV (94%), with 71% of signs right. In GaN the Fermi level always came out too near the valence band, by up to 1.2 eV. In our own tests, HSE06 in the whole stack differed from its edges alone by a mean of 0.15 eV, and by up to 0.7 (25%). An electrode twice as thick moved two stacks' barriers by up to 0.07 eV (3%), and Quantum ESPRESSO matched VASP's PBEsol barriers to a mean of 0.01 eV (under 1%). Faces of nearly the same energy can have very different barriers, and the search can miss a lower one. Between HfO₂, Hf₀.₅Zr₀.₅O₂ and ZrO₂ on one electrode, beyond the usual shift between those films, 30% of the barriers differed by over 0.25 eV (14% of their mean), and the worst by 2.5 eV, which can reverse the change on switching. So such a difference may come from the face that was found, and not from the film or electrode."]}, {"quantity": "the electron barrier at the top electrode, with the polarisation pointing towards it, in eV", "methods_and_checks": ["Each is a shorted, periodic stack at 0 K, relaxed in r²SCAN+rVV10 in VASP from one domain, with interfaces that the learned potential PET-MAD proposed. The other methods are single points on that structure. The electrodes are strained onto the film, by amounts and in cells that can differ between members. An alloy is one ordered arrangement. A stack with an electrode of pure Fe, Co or Ni has collinear spin, and any other has no spin, even if it's magnetic. A barrier is the distance from the Fermi level to the film's band edge, extrapolated to its outermost cations along the straight line of the electrostatic potential at its middle's atoms, whose slope is the field. In a polar (001) fluorite that line is fitted with a tail from each face, which falls to 31% a plane, so its field is the one that the middle would have without the faces' distortions. These ideal interfaces miss our marks against measured ones, which are rough, oxidised and full of defects. Our 52 barriers with HSE06's edges are a mean of 0.6 eV (28%) off, counting three that we couldn't calculate as wholly wrong, and their changes between electrodes 0.47 eV (94%), with 71% of signs right. In GaN the Fermi level always came out too near the valence band, by up to 1.2 eV. In our own tests, HSE06 in the whole stack differed from its edges alone by a mean of 0.15 eV, and by up to 0.7 (25%). An electrode twice as thick moved two stacks' barriers by up to 0.07 eV (3%), and Quantum ESPRESSO matched VASP's PBEsol barriers to a mean of 0.01 eV (under 1%). Faces of nearly the same energy can have very different barriers, and the search can miss a lower one. Between HfO₂, Hf₀.₅Zr₀.₅O₂ and ZrO₂ on one electrode, beyond the usual shift between those films, 30% of the barriers differed by over 0.25 eV (14% of their mean), and the worst by 2.5 eV, which can reverse the change on switching. So such a difference may come from the face that was found, and not from the film or electrode."]}, {"quantity": "the electron barrier at the top electrode, with the polarisation pointing away from it, with HSE06's band edges, in eV", "methods_and_checks": ["Each is a shorted, periodic stack at 0 K, relaxed in r²SCAN+rVV10 in VASP from one domain, with interfaces that the learned potential PET-MAD proposed. The other methods are single points on that structure. The electrodes are strained onto the film, by amounts and in cells that can differ between members. An alloy is one ordered arrangement. A stack with an electrode of pure Fe, Co or Ni has collinear spin, and any other has no spin, even if it's magnetic. A barrier is the distance from the Fermi level to the film's band edge, extrapolated to its outermost cations along the straight line of the electrostatic potential at its middle's atoms, whose slope is the field. In a polar (001) fluorite that line is fitted with a tail from each face, which falls to 31% a plane, so its field is the one that the middle would have without the faces' distortions. The values with HSE06's edges are r²SCAN+rVV10's, moved by HSE06's shift of the edge in the film's bulk, so for one bulk their changes are r²SCAN+rVV10's own. These ideal interfaces miss our marks against measured ones, which are rough, oxidised and full of defects. Our 52 barriers with HSE06's edges are a mean of 0.6 eV (28%) off, counting three that we couldn't calculate as wholly wrong, and their changes between electrodes 0.47 eV (94%), with 71% of signs right. In GaN the Fermi level always came out too near the valence band, by up to 1.2 eV. In our own tests, HSE06 in the whole stack differed from its edges alone by a mean of 0.15 eV, and by up to 0.7 (25%). An electrode twice as thick moved two stacks' barriers by up to 0.07 eV (3%), and Quantum ESPRESSO matched VASP's PBEsol barriers to a mean of 0.01 eV (under 1%). Faces of nearly the same energy can have very different barriers, and the search can miss a lower one. Between HfO₂, Hf₀.₅Zr₀.₅O₂ and ZrO₂ on one electrode, beyond the usual shift between those films, 30% of the barriers differed by over 0.25 eV (14% of their mean), and the worst by 2.5 eV, which can reverse the change on switching. So such a difference may come from the face that was found, and not from the film or electrode."], "members": [{"member": "ending in KO", "note": "It has doubts on the k-mesh. "}, {"member": "ending in NbO₂", "note": "It has doubts on the k-mesh. ", "HSE06's edges on r²SCAN+rVV10's line-up": 0.64}]}, {"quantity": "the electron barrier at the top electrode, with the polarisation pointing away from it, in eV", "methods_and_checks": ["Each is a shorted, periodic stack at 0 K, relaxed in r²SCAN+rVV10 in VASP from one domain, with interfaces that the learned potential PET-MAD proposed. The other methods are single points on that structure. The electrodes are strained onto the film, by amounts and in cells that can differ between members. An alloy is one ordered arrangement. A stack with an electrode of pure Fe, Co or Ni has collinear spin, and any other has no spin, even if it's magnetic. A barrier is the distance from the Fermi level to the film's band edge, extrapolated to its outermost cations along the straight line of the electrostatic potential at its middle's atoms, whose slope is the field. In a polar (001) fluorite that line is fitted with a tail from each face, which falls to 31% a plane, so its field is the one that the middle would have without the faces' distortions. These ideal interfaces miss our marks against measured ones, which are rough, oxidised and full of defects. Our 52 barriers with HSE06's edges are a mean of 0.6 eV (28%) off, counting three that we couldn't calculate as wholly wrong, and their changes between electrodes 0.47 eV (94%), with 71% of signs right. In GaN the Fermi level always came out too near the valence band, by up to 1.2 eV. In our own tests, HSE06 in the whole stack differed from its edges alone by a mean of 0.15 eV, and by up to 0.7 (25%). An electrode twice as thick moved two stacks' barriers by up to 0.07 eV (3%), and Quantum ESPRESSO matched VASP's PBEsol barriers to a mean of 0.01 eV (under 1%). Faces of nearly the same energy can have very different barriers, and the search can miss a lower one. Between HfO₂, Hf₀.₅Zr₀.₅O₂ and ZrO₂ on one electrode, beyond the usual shift between those films, 30% of the barriers differed by over 0.25 eV (14% of their mean), and the worst by 2.5 eV, which can reverse the change on switching. So such a difference may come from the face that was found, and not from the film or electrode."], "members": [{"member": "ending in KO", "note": "It has doubts on the k-mesh. ", "r²SCAN+rVV10": 0.37, "PBEsol": 0.23, "LDA": 0.2, "RPBE": 0.3}, {"member": "ending in NbO₂", "note": "It has doubts on the k-mesh. ", "r²SCAN+rVV10": 0.41, "PBEsol": 0.21, "LDA": 0.19, "RPBE": 0.25}], "agreement": {"margin": 0.05, "all methods": {"on_each_member's_sign": {"agree": 2, "disagree": 0}, "on_each_pair's_order": {"agree": 0, "disagree": 0, "too_close_to_tell": 1}}, "PBEsol against r²SCAN+rVV10": {"on_each_member's_sign": {"agree": 2, "disagree": 0}, "on_each_pair's_order": {"agree": 0, "disagree": 0, "too_close_to_tell": 1}, "mean_difference": -0.17, "mean_absolute_difference_as_percent_of_the_mean_size": 43.6, "mean_absolute_difference_in_changes_between_members_as_percent_of_their_mean_size": null}, "LDA against r²SCAN+rVV10": {"on_each_member's_sign": {"agree": 2, "disagree": 0}, "on_each_pair's_order": {"agree": 0, "disagree": 0, "too_close_to_tell": 1}, "mean_difference": -0.195, "mean_absolute_difference_as_percent_of_the_mean_size": 50.0, "mean_absolute_difference_in_changes_between_members_as_percent_of_their_mean_size": null}, "RPBE against r²SCAN+rVV10": {"on_each_member's_sign": {"agree": 2, "disagree": 0}, "on_each_pair's_order": {"agree": 0, "disagree": 0, "too_close_to_tell": 1}, "mean_difference": -0.115, "mean_absolute_difference_as_percent_of_the_mean_size": 29.5, "mean_absolute_difference_in_changes_between_members_as_percent_of_their_mean_size": null}}}, {"quantity": "the upward polarisation in the film's middle, as a share of the bulk's at the same strain, after relaxing from the upward state", "methods_and_checks": ["Each is a shorted, periodic stack at 0 K, relaxed in r²SCAN+rVV10 in VASP from one domain, with interfaces that the learned potential PET-MAD proposed. The other methods are single points on that structure. The electrodes are strained onto the film, by amounts and in cells that can differ between members. An alloy is one ordered arrangement. A stack with an electrode of pure Fe, Co or Ni has collinear spin, and any other has no spin, even if it's magnetic. The barriers' changes on switching also miss our mark. Eight are a mean of 0.7 eV (130%) from measured ones, which is worse than guessing no change. SrRuO₃'s screening length on BaTiO₃ is 2.1 and 3.4 times two measured ones. An electrode twice as thick moved two stacks' changes by 0.05 eV (14 and 10%). Faces of nearly the same energy can have very different barriers, and the search can miss a lower one. Between HfO₂, Hf₀.₅Zr₀.₅O₂ and ZrO₂ on one electrode, beyond the usual shift between those films, 30% of the barriers differed by over 0.25 eV (14% of their mean), and the worst by 2.5 eV, which can reverse the change on switching. So such a difference may come from the face that was found, and not from the film or electrode."], "members": [{"member": "ending in KO", "note": "It has doubts on the k-mesh. "}, {"member": "ending in NbO₂", "note": "It has doubts on the k-mesh. ", "r²SCAN+rVV10": 0.61}]}, {"quantity": "the top electrode's electron barrier with the polarisation pointing away from it, less that with it pointing towards it, in eV", "methods_and_checks": ["Each is a shorted, periodic stack at 0 K, relaxed in r²SCAN+rVV10 in VASP from one domain, with interfaces that the learned potential PET-MAD proposed. The other methods are single points on that structure. The electrodes are strained onto the film, by amounts and in cells that can differ between members. An alloy is one ordered arrangement. A stack with an electrode of pure Fe, Co or Ni has collinear spin, and any other has no spin, even if it's magnetic. A barrier is the distance from the Fermi level to the film's band edge, extrapolated to its outermost cations along the straight line of the electrostatic potential at its middle's atoms, whose slope is the field. In a polar (001) fluorite that line is fitted with a tail from each face, which falls to 31% a plane, so its field is the one that the middle would have without the faces' distortions. A cubic electrode on a perovskite starts from one registry in both polarities, and otherwise each polarity has its own lowest interfaces. A change in their bonding can outweigh the imperfect screening, and reverse the sign. The barriers' changes on switching also miss our mark. Eight are a mean of 0.7 eV (130%) from measured ones, which is worse than guessing no change. SrRuO₃'s screening length on BaTiO₃ is 2.1 and 3.4 times two measured ones. An electrode twice as thick moved two stacks' changes by 0.05 eV (14 and 10%). Faces of nearly the same energy can have very different barriers, and the search can miss a lower one. Between HfO₂, Hf₀.₅Zr₀.₅O₂ and ZrO₂ on one electrode, beyond the usual shift between those films, 30% of the barriers differed by over 0.25 eV (14% of their mean), and the worst by 2.5 eV, which can reverse the change on switching. So such a difference may come from the face that was found, and not from the film or electrode."]}, {"quantity": "the top electrode's effective screening length, in Å", "methods_and_checks": ["Each is a shorted, periodic stack at 0 K, relaxed in r²SCAN+rVV10 in VASP from one domain, with interfaces that the learned potential PET-MAD proposed. The other methods are single points on that structure. The electrodes are strained onto the film, by amounts and in cells that can differ between members. An alloy is one ordered arrangement. A stack with an electrode of pure Fe, Co or Ni has collinear spin, and any other has no spin, even if it's magnetic. A barrier is the distance from the Fermi level to the film's band edge, extrapolated to its outermost cations along the straight line of the electrostatic potential at its middle's atoms, whose slope is the field. In a polar (001) fluorite that line is fitted with a tail from each face, which falls to 31% a plane, so its field is the one that the middle would have without the faces' distortions. The effective screening length is ε₀ times the barrier's change on switching, over the displacement field's. A cubic electrode on a perovskite starts from one registry in both polarities, and otherwise each polarity has its own lowest interfaces. A change in their bonding can outweigh the imperfect screening, and reverse the sign. The barriers' changes on switching also miss our mark. Eight are a mean of 0.7 eV (130%) from measured ones, which is worse than guessing no change. SrRuO₃'s screening length on BaTiO₃ is 2.1 and 3.4 times two measured ones. An electrode twice as thick moved two stacks' changes by 0.05 eV (14 and 10%). Faces of nearly the same energy can have very different barriers, and the search can miss a lower one. Between HfO₂, Hf₀.₅Zr₀.₅O₂ and ZrO₂ on one electrode, beyond the usual shift between those films, 30% of the barriers differed by over 0.25 eV (14% of their mean), and the worst by 2.5 eV, which can reverse the change on switching. So such a difference may come from the face that was found, and not from the film or electrode."]}, {"quantity": "the field along the polarisation, in MV/cm", "methods_and_checks": ["Each is a shorted, periodic stack at 0 K, relaxed in r²SCAN+rVV10 in VASP from one domain, with interfaces that the learned potential PET-MAD proposed. The other methods are single points on that structure. The electrodes are strained onto the film, by amounts and in cells that can differ between members. An alloy is one ordered arrangement. A stack with an electrode of pure Fe, Co or Ni has collinear spin, and any other has no spin, even if it's magnetic. A barrier is the distance from the Fermi level to the film's band edge, extrapolated to its outermost cations along the straight line of the electrostatic potential at its middle's atoms, whose slope is the field. In a polar (001) fluorite that line is fitted with a tail from each face, which falls to 31% a plane, so its field is the one that the middle would have without the faces' distortions. A cubic electrode on a perovskite starts from one registry in both polarities, and otherwise each polarity has its own lowest interfaces. A change in their bonding can outweigh the imperfect screening, and reverse the sign. The barriers' changes on switching also miss our mark. Eight are a mean of 0.7 eV (130%) from measured ones, which is worse than guessing no change. SrRuO₃'s screening length on BaTiO₃ is 2.1 and 3.4 times two measured ones. An electrode twice as thick moved two stacks' changes by 0.05 eV (14 and 10%). Faces of nearly the same energy can have very different barriers, and the search can miss a lower one. Between HfO₂, Hf₀.₅Zr₀.₅O₂ and ZrO₂ on one electrode, beyond the usual shift between those films, 30% of the barriers differed by over 0.25 eV (14% of their mean), and the worst by 2.5 eV, which can reverse the change on switching. So such a difference may come from the face that was found, and not from the film or electrode."]}]}